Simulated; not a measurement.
{"formula": "Ba2(CN2)ICl", "space_group": "Cm", "property": "effective masses", "method": {"name": "r²SCAN+rVV10 without spin–orbit coupling or phonons, as the bare bands' conductivity masses, averaged over each edge's carriers at 300 K", "program": "The DFT code and BoltzTraP2 26.3.1", "known_error": "We have no test on bands as narrow as its holes', whose masses depend strongly on the functional, and whose real carriers often hop as small polarons, while in our tests the electrons' masses of 12 semiconductors were 8% off HSE06's."}, "notes": ["A carrier's mass is the harmonic mean over directions.", "The distance to the next band is the least at one k-point, among the states within 0.1 eV of the edge.", "Spin–orbit coupling on its heavy atoms can change the masses markedly.", "Coordinates of k are in the reciprocal axes of the conventional cell.", "The remaining notes are on the crystal's structure and ground state.", "The gap in r²SCAN+rVV10 is typically 20 to 30% too narrow, by our tests."], "caution": "The crystal's structure or ground state is in some doubt; see the notes after the results.", "values": {"electron_mass_mₑ": 0.51, "electron_masses_by_direction_mₑ": {"along b": 0.42, "at 5° from the normal to the ab plane": 0.45, "at 5° from a": 0.81}, "electron_density_of_states_mass_mₑ": 0.5, "effective_density_of_conduction_states_at_300_K_per_cm3": 9e+18, "conduction_bottom_at": "Γ", "distance_to_the_next_conduction_band_eV": 0.48, "hole_mass_mₑ": 12, "hole_masses_by_direction_mₑ": {"normal to the bc plane": 7.9, "along b": 11, "along c": 33}, "hole_density_of_states_mass_mₑ": 19, "effective_density_of_valence_states_at_300_K_per_cm3": 2.1e+21, "valence_top_at": "zone-boundary point k = (1, 0, −0.5)", "distance_to_the_next_valence_band_eV": 0.0}, "structure": {"cell": {"a": 10.032, "b": 4.619, "c": 8.652, "beta": 95.56}, "sites": [["Ba", "2a", 0, 0, 0], ["Ba", "2a", 0.3596, 0, 0.6082], ["C", "2a", 0.6756, 0, 0.8165], ["N", "2a", 0.5617, 0, 0.8588], ["N", "2a", 0.7894, 0, 0.7748], ["I", "2a", 0.3173, 0, 0.1973], ["Cl", "2a", 0.051, 0, 0.5297]], "relaxed_in": "r²SCAN+rVV10", "starting_structure": "a calculated one from the Open Quantum Materials Database"}, "ground_state": {"method": "r²SCAN+rVV10", "program": "dft", "energy_above_hull_meV_per_atom": 45, "magnetic_order": "none"}, "notes_on_the_results": {"notes": ["The remaining notes are on the crystal's structure and ground state.", "The crystal's relaxation moved far from the starting structure."]}, "run_times": {"this_property": ["r²SCAN+rVV10 single point with band energies (7 atoms, 48 k-points, bands at 85 k-points): 26 s on 4 vCPUs (Intel Xeon).", "r²SCAN+rVV10 single point with band energies, 4 runs (7 atoms, 48 k-points): from 9 s (bands at 302 k-points) to 11 s (bands at 320 k-points) on 16 vCPUs (Intel Xeon), summing to 39 s.", "BoltzTraP2, band interpolation and Boltzmann transport (7 atoms, 4 bands, 501 irreducible k-points): 6 s on 4 vCPUs (AMD EPYC).", "Together these used 13 vCPU-minutes."]}}